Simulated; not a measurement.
{"formula": "PdSeO3", "space_group": "C2/m", "property": "point defect", "of": {"defect": "F on O's site", "site": ["O", "8j", 0.2244, 0.3083, 0.7096]}, "method": {"name": "HSE06 supercell at one k-point, with the atoms held where r²SCAN+rVV10 left them after a search in PBEsol, and corrected for its size", "program": "VASP 6.6.1, with our DFT code for the band gap and the permittivities, and pydefect 0.10.1 for the correction", "known_error": "Twenty donors' levels were 0.13 eV from measured ones on average, but the eight deeper than 0.1 eV were 0.3 off and the worst 1.2."}, "notes": ["Charges from +1 to −1 were calculated, in a supercell of 50 atoms whose images lie 9.7 Å apart. There, at one mean-value k-point, away from Γ, VASP relaxed 13 defect structures with PBEsol, and then, with r²SCAN+rVV10, the best at each charge that the defect held. A relaxation stops, often at its first step in the second functional, once it is predicted to gain under 4 meV more in the first or 8 meV in the second, and that gain is counted. One that runs out of steps may have up to 50 meV left. The size correction (after Kumagai and Oba) uses a static permittivity of 5.1 to 7.6 by axis. Of two sites it is on the one that is lowest at a charge of +1, by 0.17 eV in PBEsol. Its other charges were started only there, and on another site its levels may differ.", "Only the nearest neighbours are listed, so longer bonds may be left out."], "caution": "Some of these results are doubtful; see the notes after them.", "values": {"host_band_gap_eV": 2.19, "stable_charges": [1, 0], "transition_levels": [{"charges": "+1/0", "above_valence_band_eV": 1.34, "below_conduction_band_eV": 0.85}]}, "structure": {"cell": {"a": 6.582, "b": 7.082, "c": 7.017, "beta": 117.35}, "sites": [["Pd", "4e", 0.25, 0.25, 0], ["Se", "4i", 0.1691, 0, 0.3556], ["O", "4i", 0.1136, 0, 0.8655], ["O", "8j", 0.2244, 0.3083, 0.7096]], "relaxed_in": "r²SCAN+rVV10", "starting_structure": "a calculated one from the Materials Project"}, "ground_state": {"method": "r²SCAN+rVV10", "program": "our DFT code", "energy_above_hull_meV_per_atom": 7, "magnetic_order": "none"}, "notes_on_the_results": {"notes": ["VASP then ran HSE06 on three of the defect's structures and on the perfect cell, with the atoms held. Those are the states that were stable in r²SCAN or might become so, and the hybrid hasn't tested any other charge. The valence-band top is the perfect cell's highest level, moved by r²SCAN's step from its k-point to the true top, and the gap of 2.2 eV is HSE06's by our DFT code.", "As the Fermi level rises through the gap, the defect's charge goes from +1 to 0. (+1/0) lies 1.34 eV above the valence-band top and 0.85 eV below the conduction-band bottom. No negative state was found to be stable in the gap (though the crossing (0/−1) lies only 0.06 eV inside the conduction band).", "Counting from the valence-band top, the study from r²SCAN+rVV10's energies, in the same gap, has (+1/0) at 1.22 eV; (0/−1) at 1.81 eV.", "At a charge of +1, it has 1 Se at 1.93 Å and 1 Pd at 2.09 Å, where O had 1 Se at 1.68 Å and 1 Pd at 2.01 Å. At a charge of 0, with one unpaired electron and 56% of the atoms' spin on one Se, it has 1 Pd at 1.97 Å and 1 Se at 2.37 Å, where O had 1 Se at 1.68 Å and 1 Pd at 2.01 Å, and lies 0.7 Å off the site.", "At a charge of +1, HSE06 leaves a force of 0.8 eV/Å, net of any in the perfect cell, on an atom, so that state might gain up to some tenths of an eV by relaxing.", "The remaining notes are on the crystal's structure and ground state.", "In our tests on compounds of Rh, Ir, Pd, Pt or Au with oxygen or a halogen, so narrow a gap in r²SCAN+rVV10 was typically 45 to 65% narrower than HSE06's, which may itself be too wide."]}, "run_times": {"this_property": ["Our DFT code, r²SCAN single point, 2 runs (10 atoms): 7 s (64 k-points) and 10 s (288 k-points) on 4 vCPUs (AMD EPYC).", "Our DFT code, r²SCAN single point with band energies (10 atoms, 144 k-points, bands at 258 k-points): 8 s on 16 vCPUs (AMD EPYC).", "Our DFT code, r²SCAN single point with band energies, 2 runs (10 atoms, 144 k-points): 7 s (bands at 22 k-points) and 11 s (bands at 4 k-points) on 4 vCPUs.", "Our DFT code, HSE06 single point with band energies (10 atoms, 128 k-points, bands at 2 k-points): 52 s on 16 vCPUs (AMD EPYC).", "Our DFT code, r²SCAN DFPT Γ-point phonons, permittivity and Born charges with their ground state (10 atoms, 288 k-points, further k-points of its own for the field's response): 3.7 min on 16 vCPUs (Intel Xeon).", "pydefect, finite-size charge corrections, 14 runs: 2 to 3 s each on 4 vCPUs, summing to 32 s.", "Its runs, timed or not, include those on the perfect crystal, and the semilocal search for the defect's structures."]}}